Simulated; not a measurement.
{"formula": "LaRu2GeAs", "space_group": "I4mm", "property": "Bader charges", "method": {"name": "r²SCAN, with Bader's analysis of the density", "program": "our DFT code", "known_error": "In our tests on over 100 crystals, our DFT code's and VASP's mean charges of an element differed by 0.01 e in the median, and by about 0.3 e at most, in perchlorates, where our DFT code's match a calculation with all the electrons."}, "notes": ["A Bader charge is not an oxidation state: in a salt it's usually smaller, and in an alloy it also counts how the atoms share the space.", "Our own script averages the atoms' charges, and gives any maximum of the density on a bond between two like atoms of a non-metal or metalloid to those atoms.", "Electrons between the atoms, as in an electride, count as an atom's unless the density has a maximum there."], "values": {"mean_charges_e": {"La": 1.58, "Ru": -0.47, "Ge": -0.14, "As": -0.5}, "mean_basin_volumes_Å3": {"La": 21.2, "Ru": 18.4, "Ge": 17.1, "As": 18.7}}, "structure": {"cell": {"a": 4.259, "c": 10.324}, "sites": [["La", "2a", 0, 0, 0], ["Ru", "4b", 0, 0.5, 0.2472], ["Ge", "2a", 0, 0, 0.3626], ["As", "2a", 0, 0, 0.6337]], "relaxed_in": "r²SCAN", "starting_structure": "a calculated one from the Open Quantum Materials Database"}, "ground_state": {"method": "r²SCAN", "program": "our DFT code", "energy_above_hull_meV_per_atom": 15, "magnetic_order": "none"}, "run_times": {"this_property": ["Our DFT code, r²SCAN single point with Bader charges (5 atoms, 972 k-points): 27 s on 4 vCPUs (AMD EPYC)."]}}